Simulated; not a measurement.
{"formula": "BiGaAl2Se6", "space_group": "C2/c", "property": "refractive index and optical absorption", "method": {"name": "r²SCAN with spin–orbit coupling, by independent particles, with the shift that would give HSE06's gap without the coupling, and without excitons, local fields or phonons", "program": "dft", "known_error": "In our tests it missed 15 measured gaps of compounds of Tl, Pb or Bi by 0.4 eV on average, mostly too low, and eight refractive indices were 4% too high."}, "notes": ["Each transition is smeared by 0.1 eV, which limits how well an onset is placed.", "Local fields would lower the index and the absorption most for light polarised perpendicular to its layers. In our tests on four layered semiconductors, that index less the one within the layers was 0.2 to 0.6 too high, so a large birefringence may be half the real one, and a small one many times too small or of the wrong sign.", "The remaining notes are on the crystal's structure and ground state.", "Without spin–orbit coupling, the gap in r²SCAN+rVV10 of a compound of Pb, Bi or Po can be far wider than the real one, as it is in PbTe and Bi₂Te₃.", "With spin–orbit coupling a gap in r²SCAN+rVV10 is usually too narrow, so it needn't be nearer the real one than the gap without."], "caution": "Some of these results are doubtful; see the notes after them.", "structure": {"cell": {"a": 13.541, "b": 12.949, "c": 6.958, "beta": 112.06}, "sites": [["Bi", "4e", 0, 0.09, 0.25], ["Ga", "4e", 0, 0.8203, 0.25], ["Al", "8f", 0.0723, 0.413, 0.1248], ["Se", "8f", 0.1221, 0.4277, 0.5018], ["Se", "8f", 0.1274, 0.2503, 0.0683], ["Se", "8f", 0.129, 0.0663, 0.6891]], "relaxed_in": "r²SCAN+rVV10", "starting_structure": "a calculated one from the Alexandria database"}, "values": {"refractive_index_at_long_wavelengths": 2.66, "electronic_permittivity": 7.09, "refractive_index_at_589_nm": 3.23, "refractive_index_at_589_nm_by_polarisation": {"at 7° from a": 2.94, "along b": 3.01, "nearly perpendicular to the ab plane": 3.69}, "birefringence_at_long_wavelengths": 0.212, "birefringence_at_589_nm": 0.752, "abbe_number": null, "onset_of_direct_absorption_at_1_per_μm_eV": 1.98, "onset_above_band_gap_eV": 0.01, "onset_of_direct_absorption_at_10_per_μm_eV": 2.19, "direct_absorption_at_589_nm_per_μm": 6.5, "efficiency_of_an_ideal_solar_cell_0.5_μm_thick_by_direct_absorption_percent": 22.9}, "ground_state": {"method": "r²SCAN+rVV10", "program": "dft", "energy_above_hull_meV_per_atom": 60, "magnetic_order": "none"}, "notes_on_the_results": {"notes": ["Every transition is moved up by 0.37 eV, which without the coupling would make the least direct gap 2.66 eV, as in HSE06. The coupling narrows r²SCAN's least direct gap by 0.68 eV, to 1.61 eV, which the shift makes 1.98 eV. It narrows r²SCAN's band gap by 0.57 eV, and the same change turns the 2.54 eV in HSE06 into 1.97 eV.", "The absorption at 589 nm is rough: near that height above the edge, a sum on this k-mesh without the coupling is up to 40% off the converged absorption. The absorption that is given below without the coupling is the converged one.", "The polarisations' onsets lie close together: their spread, from where one reaches 1 per μm to where all do, is 0.03 eV.", "Up to 9 eV, the mean ε₂, smoothed by 0.1 eV, has peaks of 7.6 at 3.9 eV and 8.6 at 5.2 eV.", "Light of 589 nm lies above the direct gap, so the index there is the real part of a complex one, which we haven't tested and which can change fast with the wavelength. The mean index rises by 0.1099 from 656 to 486 nm, for an Abbe number of 20.2, which doesn't count, since the crystal absorbs at or near those wavelengths.", "Sunlight (AM1.5G) offers 15.3 mA/cm² above the band gap of 1.97 eV, of which a film 500 nm thick on a mirror, with no reflection at its front, absorbs 14.9. With only the radiative loss of a perfect absorber with that gap, a film's efficiency would be 22.9%.", "Without the coupling, by the same functional and shift, absorption would reach 1 per μm at 2.68 eV, which is 0.14 eV above its band gap of 2.54 eV; the spread between polarisations would be 0.12 eV; the index at 589 nm would be 2.86; a film's efficiency would be 8.5%."]}, "run_times": {"this_property": ["r²SCAN single point (20 atoms, 18 k-points): 15 s on 4 vCPUs (AMD EPYC).", "r²SCAN single point (20 atoms, 75 k-points): 11 s on 16 vCPUs (AMD EPYC).", "r²SCAN single point with band energies, 4 runs (20 atoms, 18 k-points): from 14 s (bands at 30 k-points) to 22 s (bands at 45 k-points) on 16 vCPUs (AMD EPYC), summing to 66 s.", "HSE06 single point with band energies (20 atoms, 18 k-points, bands at 8 k-points): 36 s on 32 vCPUs (AMD EPYC).", "r²SCAN+SOC single point with band energies (20 atoms, 18 k-points, with a search for the band edges over many further k-points): 25 s on 16 vCPUs (AMD EPYC).", "r²SCAN+SOC single point with independent-particle optics (20 atoms, 45 k-points, 360-point k-mesh for the optics, 460 bands): 11 min on 16 vCPUs (AMD EPYC).", "r²SCAN single point with independent-particle optics (20 atoms, 45 k-points, 360-point k-mesh for the optics, 230 bands): 85 s on 16 vCPUs (Intel Xeon).", "r²SCAN single point with independent-particle optics (20 atoms, 32 k-points, 16-point k-mesh for the optics, 230 bands, k·p interpolation between the k-points): 2.9 min on 4 vCPUs (AMD EPYC).", "Together these used 4.4 vCPU-hours."]}}